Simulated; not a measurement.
{"formula": "La3NS3", "space_group": "Pnma", "property": "infrared spectrum", "method": {"name": "r²SCAN, from the harmonic vibrations at Γ and the Born charges", "program": "dft", "known_error": "In our tests of r²SCAN on 200 measured infrared and Raman lines of 41 crystals, half of the frequencies were within 1.6% and nine in ten within 7%, soft ones worst, but no intensity was compared with a measurement."}, "notes": ["By symmetry, the optical modes are 14Ag + 7B1g + 14B2g + 7B3g, seen in Raman spectra alone; 13B1u + 6B2u + 13B3u, seen in infrared spectra alone; and 7Au, seen in neither.", "Only a few kinds of bond are examined in naming a mode's motion, so it may also stretch others.", "The lines are at their harmonic, transverse frequencies. Stability away from Γ wasn't calculated. Intensities are areas, averaged over directions and for a mole of the formula as it's written. A relative one has the largest as 100, and is null where symmetry forbids the line. Brackets give the direction of the field that is absorbed. Only the main shares of the kinetic energy are given.", "The remaining notes are on the crystal's structure and ground state.", "The gap in r²SCAN is typically 20 to 30% too narrow, by our tests."], "caution": "Some of these results are doubtful; see the notes after them.", "structure": {"cell": {"a": 12.317, "b": 4.165, "c": 13.268}, "sites": [["La", "4c", 0.0364, 0.25, 0.1522], ["La", "4c", 0.0913, 0.25, 0.626], ["La", "4c", 0.226, 0.25, 0.8693], ["N", "4c", 0.0525, 0.25, 0.7978], ["S", "4c", 0.0751, 0.25, 0.3925], ["S", "4c", 0.2681, 0.25, 0.203], ["S", "4c", 0.3579, 0.25, 0.5003]], "relaxed_in": "r²SCAN", "starting_structure": "a calculated one from the Materials Project"}, "values": {"infrared_active_lines": 32, "strongest_line_cm-1": 185, "its_intensity_km_per_mol": 1057, "total_intensity_km_per_mol": 6136, "highest_polar_longitudinal_frequency_cm-1": 513, "lines": [{"frequency_cm-1": 43, "symmetry": "Ag", "relative_intensity": null, "raman_active": true, "kinetic_energy": "La 83%"}, {"frequency_cm-1": 47, "symmetry": "Au", "relative_intensity": null, "raman_active": false, "kinetic_energy": "La 83%"}, {"frequency_cm-1": 50, "symmetry": "B1g", "relative_intensity": null, "raman_active": true, "kinetic_energy": "La 87%"}, {"frequency_cm-1": 50, "symmetry": "B3u (∥ a)", "relative_intensity": 0, "raman_active": false, "kinetic_energy": "La 76%, S 23%"}, {"frequency_cm-1": 52, "symmetry": "B3g", "relative_intensity": null, "raman_active": true, "kinetic_energy": "La 85%"}, {"frequency_cm-1": 57, "symmetry": "B3u (∥ a)", "relative_intensity": 0, "raman_active": false, "kinetic_energy": "La 86%"}, {"frequency_cm-1": 59, "symmetry": "B2g", "relative_intensity": null, "raman_active": true, "kinetic_energy": "La 89%"}, {"frequency_cm-1": 67, "symmetry": "B1u (∥ c)", "relative_intensity": 0, "raman_active": false, "kinetic_energy": "La 81%, S 18%"}, {"frequency_cm-1": 71, "symmetry": "Ag", "relative_intensity": null, "raman_active": true, "kinetic_energy": "La 96%"}, {"frequency_cm-1": 76, "symmetry": "Au", "relative_intensity": null, "raman_active": false, "kinetic_energy": "La 88%"}, {"frequency_cm-1": 77, "symmetry": "Ag", "relative_intensity": null, "raman_active": true, "kinetic_energy": "La 85%"}, {"frequency_cm-1": 80, "symmetry": "B1u (∥ c)", "relative_intensity": 3, "raman_active": false, "kinetic_energy": "La 89%"}, {"frequency_cm-1": 81, "symmetry": "B2g", "relative_intensity": null, "raman_active": true, "kinetic_energy": "La 85%"}, {"frequency_cm-1": 86, "symmetry": "B3g", "relative_intensity": null, "raman_active": true, "kinetic_energy": "La 91%"}, {"frequency_cm-1": 89, "symmetry": "B1g", "relative_intensity": null, "raman_active": true, "kinetic_energy": "La 93%"}, {"frequency_cm-1": 89, "symmetry": "B2u (∥ b)", "relative_intensity": 1, "raman_active": false, "kinetic_energy": "La 93%"}, {"frequency_cm-1": 93, "symmetry": "B2g", "relative_intensity": null, "raman_active": true, "kinetic_energy": "La 94%"}, {"frequency_cm-1": 99, "symmetry": "B3g", "relative_intensity": null, "raman_active": true, "kinetic_energy": "La 96%"}, {"frequency_cm-1": 101, "symmetry": "Au", "relative_intensity": null, "raman_active": false, "kinetic_energy": "La 98%"}, {"frequency_cm-1": 101, "symmetry": "B2u (∥ b)", "relative_intensity": 2, "raman_active": false, "kinetic_energy": "La 98%"}, {"frequency_cm-1": 102, "symmetry": "B1g", "relative_intensity": null, "raman_active": true, "kinetic_energy": "La 97%"}, {"frequency_cm-1": 104, "symmetry": "B1u (∥ c)", "relative_intensity": 2, "raman_active": false, "kinetic_energy": "La 80%, S 20%"}, {"frequency_cm-1": 124, "symmetry": "B2g", "relative_intensity": null, "raman_active": true, "kinetic_energy": "La 94%"}, {"frequency_cm-1": 124, "symmetry": "B3u (∥ a)", "relative_intensity": 4, "raman_active": false, "kinetic_energy": "La 80%, S 20%"}, {"frequency_cm-1": 125, "symmetry": "B2g", "relative_intensity": null, "raman_active": true, "kinetic_energy": "La 85%"}, {"frequency_cm-1": 129, "symmetry": "Ag", "relative_intensity": null, "raman_active": true, "kinetic_energy": "La 83%, S 16%"}, {"frequency_cm-1": 129, "symmetry": "B1u (∥ c)", "relative_intensity": 10, "raman_active": false, "kinetic_energy": "La 86%"}, {"frequency_cm-1": 140, "symmetry": "Ag", "relative_intensity": null, "raman_active": true, "kinetic_energy": "La 88%"}, {"frequency_cm-1": 143, "symmetry": "B3u (∥ a)", "relative_intensity": 11, "raman_active": false, "kinetic_energy": "S 65%, La 33%"}, {"frequency_cm-1": 144, "symmetry": "B3u (∥ a)", "relative_intensity": 1, "raman_active": false, "kinetic_energy": "La 86%"}, {"frequency_cm-1": 155, "symmetry": "B1u (∥ c)", "relative_intensity": 30, "raman_active": false, "kinetic_energy": "S 67%, La 32%"}, {"frequency_cm-1": 157, "symmetry": "Ag", "relative_intensity": null, "raman_active": true, "kinetic_energy": "S 69%, La 30%"}, {"frequency_cm-1": 164, "symmetry": "B1u (∥ c)", "relative_intensity": 13, "raman_active": false, "kinetic_energy": "S 73%, La 24%"}, {"frequency_cm-1": 165, "symmetry": "B2g", "relative_intensity": null, "raman_active": true, "kinetic_energy": "S 68%, La 30%"}, {"frequency_cm-1": 167, "symmetry": "B3u (∥ a)", "relative_intensity": 0, "raman_active": false, "kinetic_energy": "La 77%, S 23%"}, {"frequency_cm-1": 169, "symmetry": "B3u (∥ a)", "relative_intensity": 44, "raman_active": false, "kinetic_energy": "S 84%, La 15%"}, {"frequency_cm-1": 175, "symmetry": "Ag", "relative_intensity": null, "raman_active": true, "kinetic_energy": "S 69%, La 30%"}, {"frequency_cm-1": 176, "symmetry": "Au", "relative_intensity": null, "raman_active": false, "kinetic_energy": "S 82%, La 17%"}, {"frequency_cm-1": 179, "symmetry": "B1u (∥ c)", "relative_intensity": 0, "raman_active": false, "kinetic_energy": "S 55%, La 44%"}, {"frequency_cm-1": 179, "symmetry": "Ag", "relative_intensity": null, "raman_active": true, "kinetic_energy": "La 50%, S 50%"}, {"frequency_cm-1": 180, "symmetry": "B2u (∥ b)", "relative_intensity": 17, "raman_active": false, "kinetic_energy": "S 92%"}, {"frequency_cm-1": 180, "symmetry": "B2g", "relative_intensity": null, "raman_active": true, "kinetic_energy": "S 50%, La 49%"}, {"frequency_cm-1": 184, "symmetry": "B3g", "relative_intensity": null, "raman_active": true, "kinetic_energy": "S 83%, La 16%"}, {"frequency_cm-1": 185, "symmetry": "B2u (∥ b)", "relative_intensity": 100, "raman_active": false, "kinetic_energy": "S 82%, La 17%"}, {"frequency_cm-1": 186, "symmetry": "B2g", "relative_intensity": null, "raman_active": true, "kinetic_energy": "S 73%, La 25%"}, {"frequency_cm-1": 190, "symmetry": "B1u (∥ c)", "relative_intensity": 17, "raman_active": false, "kinetic_energy": "S 52%, La 48%"}, {"frequency_cm-1": 191, "symmetry": "B1g", "relative_intensity": null, "raman_active": true, "kinetic_energy": "S 91%"}, {"frequency_cm-1": 194, "symmetry": "Au", "relative_intensity": null, "raman_active": false, "kinetic_energy": "S 91%"}, {"frequency_cm-1": 196, "symmetry": "B3g", "relative_intensity": null, "raman_active": true, "kinetic_energy": "S 92%"}, {"frequency_cm-1": 200, "symmetry": "B1g", "relative_intensity": null, "raman_active": true, "kinetic_energy": "S 94%"}, {"frequency_cm-1": 201, "symmetry": "Ag", "relative_intensity": null, "raman_active": true, "kinetic_energy": "S 82%, La 18%"}, {"frequency_cm-1": 203, "symmetry": "B3u (∥ a)", "relative_intensity": 2, "raman_active": false, "kinetic_energy": "S 72%, La 27%"}, {"frequency_cm-1": 212, "symmetry": "Au", "relative_intensity": null, "raman_active": false, "kinetic_energy": "S 92%"}, {"frequency_cm-1": 212, "symmetry": "B1g", "relative_intensity": null, "raman_active": true, "kinetic_energy": "S 92%"}, {"frequency_cm-1": 213, "symmetry": "Ag", "relative_intensity": null, "raman_active": true, "kinetic_energy": "S 80%, La 18%"}, {"frequency_cm-1": 214, "symmetry": "B2g", "relative_intensity": null, "raman_active": true, "kinetic_energy": "S 91%"}, {"frequency_cm-1": 218, "symmetry": "B3g", "relative_intensity": null, "raman_active": true, "kinetic_energy": "S 95%"}, {"frequency_cm-1": 218, "symmetry": "B2u (∥ b)", "relative_intensity": 10, "raman_active": false, "kinetic_energy": "S 95%"}, {"frequency_cm-1": 225, "symmetry": "B1u (∥ c)", "relative_intensity": 22, "raman_active": false, "kinetic_energy": "S 85%"}, {"frequency_cm-1": 226, "symmetry": "B3u (∥ a)", "relative_intensity": 34, "raman_active": false, "kinetic_energy": "S 81%"}, {"frequency_cm-1": 227, "symmetry": "B2g", "relative_intensity": null, "raman_active": true, "kinetic_energy": "S 89%"}, {"frequency_cm-1": 234, "symmetry": "Ag", "relative_intensity": null, "raman_active": true, "kinetic_energy": "S 85%"}, {"frequency_cm-1": 240, "symmetry": "B2g", "relative_intensity": null, "raman_active": true, "kinetic_energy": "S 86%"}, {"frequency_cm-1": 251, "symmetry": "B1u (∥ c)", "relative_intensity": 2, "raman_active": false, "kinetic_energy": "S 87%"}, {"frequency_cm-1": 256, "symmetry": "B3u (∥ a)", "relative_intensity": 2, "raman_active": false, "kinetic_energy": "S 91%"}, {"frequency_cm-1": 261, "symmetry": "Ag", "relative_intensity": null, "raman_active": true, "kinetic_energy": "S 93%"}, {"frequency_cm-1": 280, "symmetry": "B3u (∥ a)", "relative_intensity": 5, "raman_active": false, "kinetic_energy": "S 83%, La 16%"}, {"frequency_cm-1": 283, "symmetry": "B2g", "relative_intensity": null, "raman_active": true, "kinetic_energy": "S 86%"}, {"frequency_cm-1": 285, "symmetry": "B1u (∥ c)", "relative_intensity": 0, "raman_active": false, "kinetic_energy": "S 90%"}, {"frequency_cm-1": 338, "symmetry": "Au", "relative_intensity": null, "raman_active": false, "kinetic_energy": "N 94%", "motion": "stretches La–N"}, {"frequency_cm-1": 339, "symmetry": "B3g", "relative_intensity": null, "raman_active": true, "kinetic_energy": "N 94%", "motion": "stretches La–N"}, {"frequency_cm-1": 339, "symmetry": "B2u (∥ b)", "relative_intensity": 88, "raman_active": false, "kinetic_energy": "N 95%", "motion": "stretches La–N"}, {"frequency_cm-1": 341, "symmetry": "B1g", "relative_intensity": null, "raman_active": true, "kinetic_energy": "N 96%", "motion": "stretches La–N"}, {"frequency_cm-1": 414, "symmetry": "Ag", "relative_intensity": null, "raman_active": true, "kinetic_energy": "N 90%", "motion": "stretches La–N"}, {"frequency_cm-1": 420, "symmetry": "B3u (∥ a)", "relative_intensity": 34, "raman_active": false, "kinetic_energy": "N 87%", "motion": "stretches La–N"}, {"frequency_cm-1": 431, "symmetry": "B1u (∥ c)", "relative_intensity": 72, "raman_active": false, "kinetic_energy": "N 90%", "motion": "stretches La–N"}, {"frequency_cm-1": 454, "symmetry": "B2g", "relative_intensity": null, "raman_active": true, "kinetic_energy": "N 86%", "motion": "stretches La–N"}, {"frequency_cm-1": 461, "symmetry": "B3u (∥ a)", "relative_intensity": 40, "raman_active": false, "kinetic_energy": "N 93%", "motion": "stretches La–N"}, {"frequency_cm-1": 475, "symmetry": "Ag", "relative_intensity": null, "raman_active": true, "kinetic_energy": "N 90%", "motion": "stretches La–N"}, {"frequency_cm-1": 492, "symmetry": "B1u (∥ c)", "relative_intensity": 13, "raman_active": false, "kinetic_energy": "N 92%", "motion": "stretches La–N"}, {"frequency_cm-1": 504, "symmetry": "B2g", "relative_intensity": null, "raman_active": true, "kinetic_energy": "N 92%", "motion": "stretches La–N"}]}, "ground_state": {"method": "r²SCAN", "program": "dft", "energy_above_hull_meV_per_atom": 0, "magnetic_order": "none"}, "notes_on_the_results": {"notes": ["The second strongest line, at 339 cm⁻¹, is 88% as strong as the strongest, so a small error could make them change places.", "The Born charges, as means over directions and each element's atoms, are 3.99 for La, −3.84 for N and −2.71 for S."]}, "run_times": {"this_property": ["r²SCAN DFPT Γ-point phonons, permittivity and Born charges with their ground state (28 atoms, 24 k-points, further k-points of its own for the field's response): 4.9 min on 16 vCPUs (Intel Xeon)."]}}